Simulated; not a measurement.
{"series": "XPS lines: Interstitial O, in a stack of orthorhombic Hf₀.₅Zr₀.₅O₂ between W(001) electrodes with 6.0 more O per nm², by its depth", "what_changes": "its depth. The atom with the hole differs too, as each member says", "about": "These values are gathered from the members' own records, and the series may have further members that aren't given here. A pair of members is compared in the methods that have both. The methods disagree on it if two put it in opposite orders, each by more than any stated margin, and it's otherwise too close to tell if one is within that margin. Signs are counted likewise. A percentage is null where the mean size is within the margin. Agreement between methods doesn't show that they're right.", "quantities": [{"quantity": "the added atom's O 1s binding energy from the Fermi level, in eV", "methods_and_checks": ["XPS binding energies by ΔSCF in VASP 6.6.1, with plane waves to 420 eV and PAW potentials, in the meta-GGA r²SCAN, the meta-GGA LAK and the GGA PBEsol, each self-consistent. A binding energy is the total energy with one core electron taken from one atom, less the ground state's, with the atoms held. The valence electrons relax about the hole. The hole is spherical and has no spin, and the other core electrons are frozen, so there are no multiplets, spin–orbit splittings, satellites or widths. The structures were relaxed beforehand in our DFT code's r²SCAN. The runs have the one k-point (¼, ¼, 0), 0.2 eV of Gaussian smearing and no spin. The electron goes to the Fermi level, so the cell stays neutral. The hole's periodic images are removed by this study's own model of a Gaussian charge between grounded plates, with the oxide's calculated optical permittivity. The metal's electrons screen the hole, partly on its own atom, whose gain is counted in the bands within about 1 eV of the Fermi level. Holes are made only in the metal and within about 5.5 Å of it, since in so small a cell a further one and its images can pull the oxide's conduction band down to the Fermi level. The defect has the lowest form that a search found near its site, from starts that were built by rule or proposed by learned potentials. It's named as it was built, and its bonds show what it became. Only a few of the added and near atoms have a hole. Most near ones were picked for a bond to an added atom or for the largest change of their potential in our DFT code, so they aren't typical. The Fermi level sets its charge. Its own images are removed by that model too, with the static permittivity and a charge that is fitted to the far atoms' levels. Each binding energy is calculated as a difference from the same line in a gas, and put on an absolute scale by the measured O 1s at 539.9 eV in H₂O (as given in Huang, J. Chem. Theory Comput., 20, 7990, 2024). A shift uses no measured value. Against measurements, this study's HSE06 values (r²SCAN's at metals) were off on average by 0.32 eV (28.4%) in 55 shifts of atoms at interfaces or defects (with the right sign in 50 of the 51 of 0.3 eV or more), 0.33 eV (12.1%) in 16 shifts between layers (with the right sign in 16 of the 16 of 0.3 eV or more) and 0.42 eV (42% of a typical shift of 1 eV) in 38 lines counted from another element's or from a metal's Fermi level. Our marks are 25% with nine right signs in ten for each of the first two groups, and 0.5 eV for the third. By those, the first misses. Without GeO₂'s values, whose miss led us to change Ge's PAW file, the first group was 0.29 eV (26.6%) off, and the first misses. 49 more measured values have no calculated one. A measured peak's assignment to a bonding is itself often inferred, and some were measured on another shell, as Ga's and Ge's 3d. Of the shifts in the first two groups, O's 12 were 0.50 eV (32.1%) off. As a test of the frozen core, HSE06's shifts between gas molecules were set against all-electron ΔSCF in PySCF: O 1s was, on average over 15 shifts, 0.02 eV (1%) off. Each value is one atom's, in one small model, and atoms of one bonding differ by a few tenths of an eV in a glass. The core is frozen but for the hole."], "members": [{"member": "interstitial O, 3.0 Å into the electrode from the electrode's outer plane at interface 1: O275, added, with bonds to six W", "r²SCAN": 532.38, "LAK": 532.2, "PBEsol": 532.65}, {"member": "interstitial O, 1.9 Å into the orthorhombic Hf₀.₅Zr₀.₅O₂ from the electrode's outer plane at interface 1: O275, added, with bonds to two Zr and one W", "note": "With the defect, the added O275 has taken the site of O263, which has moved by 1.9 Å; 5 bonds beyond the defect's own atoms have formed or broken, so the changes include a rearrangement of the stack.", "r²SCAN": 530.14, "LAK": 530.05, "PBEsol": 530.34}, {"member": "interstitial O, in the electrode's outer plane at interface 2: O275, added, with bonds to four W", "r²SCAN": 532.12, "LAK": 532.0, "PBEsol": 532.36}], "agreement": {"margin": 0.1, "all methods": {"on_each_member's_sign": {"agree": 3, "disagree": 0}, "on_each_pair's_order": {"agree": 3, "disagree": 0}}, "LAK against r²SCAN": {"on_each_member's_sign": {"agree": 3, "disagree": 0}, "on_each_pair's_order": {"agree": 3, "disagree": 0}, "mean_difference": -0.13, "mean_absolute_difference_as_percent_of_the_mean_size": 0.0, "mean_absolute_difference_in_changes_between_members_as_percent_of_their_mean_size": 4.0}, "PBEsol against r²SCAN": {"on_each_member's_sign": {"agree": 3, "disagree": 0}, "on_each_pair's_order": {"agree": 3, "disagree": 0}, "mean_difference": 0.237, "mean_absolute_difference_as_percent_of_the_mean_size": 0.0, "mean_absolute_difference_in_changes_between_members_as_percent_of_their_mean_size": 3.1}}}, {"quantity": "the change that the defect makes in an atom's W 4f binding energy, in eV", "methods_and_checks": ["XPS binding energies by ΔSCF in VASP 6.6.1, with plane waves to 420 eV and PAW potentials, in the meta-GGA r²SCAN, the meta-GGA LAK and the GGA PBEsol, each self-consistent. A binding energy is the total energy with one core electron taken from one atom, less the ground state's, with the atoms held. The valence electrons relax about the hole. The hole is spherical and has no spin, and the other core electrons are frozen, so there are no multiplets, spin–orbit splittings, satellites or widths. The structures were relaxed beforehand in our DFT code's r²SCAN. The runs have the one k-point (¼, ¼, 0), 0.2 eV of Gaussian smearing and no spin. The electron goes to the Fermi level, so the cell stays neutral. The hole's periodic images are removed by this study's own model of a Gaussian charge between grounded plates, with the oxide's calculated optical permittivity. The metal's electrons screen the hole, partly on its own atom, whose gain is counted in the bands within about 1 eV of the Fermi level. Holes are made only in the metal and within about 5.5 Å of it, since in so small a cell a further one and its images can pull the oxide's conduction band down to the Fermi level. The defect has the lowest form that a search found near its site, from starts that were built by rule or proposed by learned potentials. It's named as it was built, and its bonds show what it became. Only a few of the added and near atoms have a hole. Most near ones were picked for a bond to an added atom or for the largest change of their potential in our DFT code, so they aren't typical. The Fermi level sets its charge. Its own images are removed by that model too, with the static permittivity and a charge that is fitted to the far atoms' levels. Each binding energy is calculated as a difference from the same line in a gas, and put on an absolute scale by the measured W 4f₇/₂ at 37.92 eV in W(CO)₆ (as given in Chen, Lawrence Berkeley Laboratory preprint LBL-11443, 1980). A shift uses no measured value. Against measurements, this study's HSE06 values (r²SCAN's at metals) were off on average by 0.32 eV (28.4%) in 55 shifts of atoms at interfaces or defects (with the right sign in 50 of the 51 of 0.3 eV or more), 0.33 eV (12.1%) in 16 shifts between layers (with the right sign in 16 of the 16 of 0.3 eV or more) and 0.42 eV (42% of a typical shift of 1 eV) in 38 lines counted from another element's or from a metal's Fermi level. Our marks are 25% with nine right signs in ten for each of the first two groups, and 0.5 eV for the third. By those, the first misses. Without GeO₂'s values, whose miss led us to change Ge's PAW file, the first group was 0.29 eV (26.6%) off, and the first misses. 49 more measured values have no calculated one. A measured peak's assignment to a bonding is itself often inferred, and some were measured on another shell, as Ga's and Ge's 3d. Of the shifts in the first two groups, W's 3 were 0.08 eV (22%) off, too small. As a test of the frozen core, HSE06's shifts between gas molecules were set against all-electron ΔSCF in PySCF: W 4f was, in one shift, 0.20 eV (5%) too large. Each value is one atom's, in one small model, and atoms of one bonding differ by a few tenths of an eV in a glass. The core is frozen but for the hole."], "members": [{"member": "interstitial O, 3.0 Å into the electrode from the electrode's outer plane at interface 1: W47, bonded to the added O, with bonds to ten W and one O", "r²SCAN": 0.31, "LAK": 0.34, "PBEsol": 0.28}, {"member": "interstitial O, 3.0 Å into the electrode from the electrode's outer plane at interface 1: W48, bonded to the added O, with bonds to ten W and one O", "r²SCAN": 0.34, "LAK": 0.37, "PBEsol": 0.3}, {"member": "interstitial O, 1.9 Å into the orthorhombic Hf₀.₅Zr₀.₅O₂ from the electrode's outer plane at interface 1: W72, bonded to the added O, with bonds to six W and two O", "note": "With the defect, the added O275 has taken the site of O263, which has moved by 1.9 Å; 5 bonds beyond the defect's own atoms have formed or broken, so the changes include a rearrangement of the stack.", "r²SCAN": 0.41, "LAK": 0.4, "PBEsol": 0.41}, {"member": "interstitial O, in the electrode's outer plane at interface 2: W7, bonded to the added O, with bonds to four O and three W", "r²SCAN": 0.8, "LAK": 0.85, "PBEsol": 0.73}], "agreement": {"margin": 0.1, "all methods": {"on_each_member's_sign": {"agree": 4, "disagree": 0}, "on_each_pair's_order": {"agree": 3, "disagree": 0, "too_close_to_tell": 3}}, "LAK against r²SCAN": {"on_each_member's_sign": {"agree": 4, "disagree": 0}, "on_each_pair's_order": {"agree": 3, "disagree": 0, "too_close_to_tell": 3}, "mean_difference": 0.025, "mean_absolute_difference_as_percent_of_the_mean_size": 6.5, "mean_absolute_difference_in_changes_between_members_as_percent_of_their_mean_size": 11.7}, "PBEsol against r²SCAN": {"on_each_member's_sign": {"agree": 4, "disagree": 0}, "on_each_pair's_order": {"agree": 3, "disagree": 0, "too_close_to_tell": 3}, "mean_difference": -0.035, "mean_absolute_difference_as_percent_of_the_mean_size": 7.5, "mean_absolute_difference_in_changes_between_members_as_percent_of_their_mean_size": 14.3}}}, {"quantity": "the change that the defect makes in an atom's O 1s binding energy, in eV", "methods_and_checks": ["XPS binding energies by ΔSCF in VASP 6.6.1, with plane waves to 420 eV and PAW potentials, in the meta-GGA r²SCAN, the meta-GGA LAK and the GGA PBEsol, each self-consistent. A binding energy is the total energy with one core electron taken from one atom, less the ground state's, with the atoms held. The valence electrons relax about the hole. The hole is spherical and has no spin, and the other core electrons are frozen, so there are no multiplets, spin–orbit splittings, satellites or widths. The structures were relaxed beforehand in our DFT code's r²SCAN. The runs have the one k-point (¼, ¼, 0), 0.2 eV of Gaussian smearing and no spin. The electron goes to the Fermi level, so the cell stays neutral. The hole's periodic images are removed by this study's own model of a Gaussian charge between grounded plates, with the oxide's calculated optical permittivity. The metal's electrons screen the hole, partly on its own atom, whose gain is counted in the bands within about 1 eV of the Fermi level. Holes are made only in the metal and within about 5.5 Å of it, since in so small a cell a further one and its images can pull the oxide's conduction band down to the Fermi level. The defect has the lowest form that a search found near its site, from starts that were built by rule or proposed by learned potentials. It's named as it was built, and its bonds show what it became. Only a few of the added and near atoms have a hole. Most near ones were picked for a bond to an added atom or for the largest change of their potential in our DFT code, so they aren't typical. The Fermi level sets its charge. Its own images are removed by that model too, with the static permittivity and a charge that is fitted to the far atoms' levels. Each binding energy is calculated as a difference from the same line in a gas, and put on an absolute scale by the measured O 1s at 539.9 eV in H₂O (as given in Huang, J. Chem. Theory Comput., 20, 7990, 2024). A shift uses no measured value. Against measurements, this study's HSE06 values (r²SCAN's at metals) were off on average by 0.32 eV (28.4%) in 55 shifts of atoms at interfaces or defects (with the right sign in 50 of the 51 of 0.3 eV or more), 0.33 eV (12.1%) in 16 shifts between layers (with the right sign in 16 of the 16 of 0.3 eV or more) and 0.42 eV (42% of a typical shift of 1 eV) in 38 lines counted from another element's or from a metal's Fermi level. Our marks are 25% with nine right signs in ten for each of the first two groups, and 0.5 eV for the third. By those, the first misses. Without GeO₂'s values, whose miss led us to change Ge's PAW file, the first group was 0.29 eV (26.6%) off, and the first misses. 49 more measured values have no calculated one. A measured peak's assignment to a bonding is itself often inferred, and some were measured on another shell, as Ga's and Ge's 3d. Of the shifts in the first two groups, O's 12 were 0.50 eV (32.1%) off. As a test of the frozen core, HSE06's shifts between gas molecules were set against all-electron ΔSCF in PySCF: O 1s was, on average over 15 shifts, 0.02 eV (1%) off. Each value is one atom's, in one small model, and atoms of one bonding differ by a few tenths of an eV in a glass. The core is frozen but for the hole."], "members": [{"member": "interstitial O, 1.9 Å into the orthorhombic Hf₀.₅Zr₀.₅O₂ from the electrode's outer plane at interface 1: O108, 3.2 Å from the defect's centre, with bonds to two Hf and two Zr", "note": "With the defect, the added O275 has taken the site of O263, which has moved by 1.9 Å; 5 bonds beyond the defect's own atoms have formed or broken, so the changes include a rearrangement of the stack.", "r²SCAN": -0.53, "LAK": -0.55, "PBEsol": -0.49}, {"member": "interstitial O, in the electrode's outer plane at interface 2: O251, 2.5 Å from the defect's centre, with bonds to two Hf and one W", "r²SCAN": -0.06, "LAK": -0.06, "PBEsol": -0.06}], "agreement": {"margin": 0.1, "all methods": {"on_each_member's_sign": {"agree": 1, "disagree": 0, "too_close_to_tell": 1}, "on_each_pair's_order": {"agree": 1, "disagree": 0}}, "LAK against r²SCAN": {"on_each_member's_sign": {"agree": 1, "disagree": 0, "too_close_to_tell": 1}, "on_each_pair's_order": {"agree": 1, "disagree": 0}, "mean_difference": -0.01, "mean_absolute_difference_as_percent_of_the_mean_size": 3.4, "mean_absolute_difference_in_changes_between_members_as_percent_of_their_mean_size": 4.3}, "PBEsol against r²SCAN": {"on_each_member's_sign": {"agree": 1, "disagree": 0, "too_close_to_tell": 1}, "on_each_pair's_order": {"agree": 1, "disagree": 0}, "mean_difference": 0.02, "mean_absolute_difference_as_percent_of_the_mean_size": 6.8, "mean_absolute_difference_in_changes_between_members_as_percent_of_their_mean_size": 8.5}}}]}